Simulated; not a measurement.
{"property": "binding energies and charge levels of a defect pair", "host": "rutile TiO₂", "formula": "TiO2", "space_group": "P4_2/mnm", "defect": "Nb on a site of Ti next to a vacancy of Ti", "symbol": "Nb_Ti–v_Ti", "method": "The defects' values and the gaps are calculated by DFT, and not measured. The main ones are the hybrid HSE06's, with r²SCAN's beside them where those were obtained. The program is the DFT code, a plane-wave PAW code, at 420 eV, with one mean-value k-point in each supercell. In every functional the cell is held at r²SCAN's lattice, and the host's sites and the distances between them are r²SCAN's. At each charge r²SCAN relaxed many starts in the small cell (sites, bonds made or broken, spins and random moves), and the best of those in the main cell. HSE06 then relaxed the best few at the charges that might be stable, with further starts where a carrier might settle on one atom. Charged cells have Kumagai and Oba's correction (Phys. Rev. B 89, 195205), by our own code, with the static permittivity. Band edges are the perfect crystal's in the same functional, a hybrid's from a coarse mesh plus r²SCAN's change to a fine one, and they aren't shifted to the measured gap. As a check of the size, r²SCAN's lowest structures were relaxed again in the large cell. There is no spin–orbit coupling, dispersion term or vibrational energy. Each run's spin is collinear and fixed. Open shells with no net spin were tried only on dangling bonds in a covalent crystal, or where some moments had turned over by themselves. Holes on separate anions were mostly tried only with parallel spins, so their net spin is undecided.", "known_error": "Against 60 measured levels of pairs, most of them in Si and none a deep one in an oxide, this method's HSE06 missed by 0.09 eV on average and by at most 0.42, so close levels or spins may be in the wrong order, and 14 of the 60 came out metastable or at or beyond a band's edge. Against 18 measured binding energies HSE06 missed by 0.21 eV on average and by at most 0.74, nearly always binding too strongly. Other functionals' values weren't checked against measurements. Levels in wide-gap oxides and nitrides are probably less sure, since they move with the share of exact exchange. The large cell moved about 95% of r²SCAN's levels and bindings by 0.09 eV or less, though it tends to move a layered host's further. Searching 61 defects again, with three times the random moves, found a lower state in HSE06 for 5 of them, by 0.2 to 0.5 eV, and at 7 of 183 stable charges.", "definitions": "The two parts are nearest neighbours of their kinds of site, and an interstitial lies beside its partner or on an atom beside it. A binding energy is the separate parts' energy less the pair's, so it's positive where they attract. At a fixed charge the parts share it in the cheapest way that their counted states allow, which may leave a hole (h⁺) or an electron (e⁻) to the crystal. At a given Fermi level each has its own stable charge, and electrons come and go at that level. A neutral defect is the lowest of its neutral state and its charged ones with their carriers given to the crystal, at the band's edge or self-trapped. Each charge has the lowest sites, shape and spin that were found for it, so a level may join states on unlike sites. Levels are thermodynamic. Stable charges, structures and unlabelled values are HSE06's. A level at or just beyond an edge is of a localised state, and may lie inside the real gap, above all where HSE06's is too narrow. Another functional's values are for the same charges, from its own valence band, and may lie outside its own gap. They're left out where no such state was obtained in it, or its lowest isn't counted. A state isn't counted if a carrier has over 30% of its weight spread on the far half of the atoms, so shallow, hydrogen-like levels are missing, and such a donor or acceptor shows as charged across the gap. Nor is one in which the host breaks down at an extreme charge, by joining its anions with more holes than the parts bring or by further atoms leaving their sites, though most that have a milder charge's shape do count, as do most pairs with v_O at +2. Such states weren't searched in full. A state's energy is its cell's less the perfect cell's, with its electrons exchanged at the valence band's top and no reservoir for its atoms. Its nearest atoms are in Å from its middle. An atom's moment is the spin in its share of the cell, which can be a neighbour's dangling bond's. A small v is a vacancy.", "notes_with_values_in_HSE06_unless_they_name_another_method": ["Some of these results are doubtful; see the notes after them."], "band_gap_eV": {"HSE06": 3.38, "r2SCAN": 2.22}, "binding_energies": {"at_fixed_charge": [{"reaction": "Nb_Ti(+1) + v_Ti(0) → Nb_Ti–v_Ti(+1)", "binding_eV": {"HSE06": 0.13, "r2SCAN": 0.2, "r2SCAN_in_the_large_cell": 0.26}}, {"reaction": "Nb_Ti(+1) + v_Ti(-4) → Nb_Ti–v_Ti(-3)", "binding_eV": {"HSE06": 0.32, "r2SCAN": 0.29, "r2SCAN_in_the_large_cell": 0.34}}], "by_fermi_level_in_HSE06": [{"fermi_level": "the host's own trapped hole's", "reaction": "Nb_Ti(+1) + v_Ti(0) → Nb_Ti–v_Ti(+1)", "doubt": "Undecided, since in HSE06 it would move by -0.6 eV with the rearranged states that aren't counted.", "binding_eV": {"HSE06": 0.13}}, {"fermi_level": "mid-gap", "reaction": "Nb_Ti(+1) + v_Ti(-4) → Nb_Ti–v_Ti(-3)", "binding_eV": {"HSE06": 0.32}}, {"fermi_level": "the host's own trapped electron's", "reaction": "Nb_Ti(0) + v_Ti(-4) → Nb_Ti–v_Ti(-3) + e⁻", "binding_eV": {"HSE06": 0.21}}], "between_neutral_defects_in_HSE06": {"binding_eV": {"HSE06": 2.01}, "with_their_carriers_in_the_crystal": []}}, "stable_charges_in_HSE06": [1, -3], "charge_transition_levels": [{"transition": "(+1/-3)", "above_valence_band_eV": {"HSE06": 1.02, "r2SCAN": 0.28, "r2SCAN_in_the_large_cell": 0.33}, "below_conduction_band_in_HSE06_eV": 2.36}], "levels_of_metastable_charges_between": [{"transition": "(+1/0)", "above_valence_band_eV": {"HSE06": 1.28, "r2SCAN": 0.58}, "below_conduction_band_in_HSE06_eV": 2.1}, {"transition": "(0/-1)", "above_valence_band_eV": {"HSE06": 1.25, "r2SCAN": 0.49}, "below_conduction_band_in_HSE06_eV": 2.13}, {"transition": "(-1/-2)", "above_valence_band_eV": {"HSE06": 1.31, "r2SCAN": 0.52}, "below_conduction_band_in_HSE06_eV": 2.08}, {"transition": "(-2/-3)", "above_valence_band_eV": {"HSE06": 0.26, "r2SCAN": -0.46}, "below_conduction_band_in_HSE06_eV": 3.13}], "parts_alone": {"Nb_Ti": {"stable_charges_in_HSE06": [1, 0], "charge_transition_levels": [{"transition": "(+1/0)", "above_valence_band_eV": {"HSE06": 3.16}, "below_conduction_band_in_HSE06_eV": 0.22}]}, "v_Ti": {"stable_charges_in_HSE06": [0, -4], "charge_transition_levels": [{"transition": "(0/-4)", "above_valence_band_eV": {"HSE06": 1.07, "r2SCAN": 0.31, "r2SCAN_in_the_large_cell": 0.35}, "below_conduction_band_in_HSE06_eV": 2.31}], "levels_of_metastable_charges_between": [{"transition": "(0/-1)", "above_valence_band_eV": {"HSE06": 1.39, "r2SCAN": 0.64, "r2SCAN_in_the_large_cell": 0.67}, "below_conduction_band_in_HSE06_eV": 1.99}, {"transition": "(-1/-2)", "above_valence_band_eV": {"HSE06": 1.24, "r2SCAN": 0.56, "r2SCAN_in_the_large_cell": 0.48}, "below_conduction_band_in_HSE06_eV": 2.15}, {"transition": "(-2/-3)", "above_valence_band_eV": {"HSE06": 1.35, "r2SCAN": 0.38}, "below_conduction_band_in_HSE06_eV": 2.03}, {"transition": "(-3/-4)", "above_valence_band_eV": {"HSE06": 0.32, "r2SCAN": -0.36}, "below_conduction_band_in_HSE06_eV": 3.07}]}}, "states": [{"method": "HSE06", "charge": 1, "stable_for_fermi_levels_eV": [0.0, 1.02], "net_spin_μB": 2, "structure": "One O lies between the sites, with 1 O at 1.18 Å. One Nb lies on a 6-fold site of Ti, with 6 O at 1.82 to 2.12 Å. A 3-fold site of O is empty, 1.17 Å from the O and 4.45 Å from the Nb. A 6-fold site of Ti is empty, 1.18 Å from the O and 2.79 Å from the Nb. The two empty sites are 1.95 Å apart. Those two atoms are 3.55 Å apart. Of the host's other atoms, these have drawn apart: Ti–O from 1.95 to 2.69 Å. Its largest moments, in μB, are 1.03 on O and 0.86 on O.", "energy_eV": {"HSE06": 455.154}, "of_which_Kumagai_Oba_correction_eV": -0.047, "nearest_atoms": ["O -0.52 -0.15 -0.79", "Nb 0.47 -0.25 2.62", "O -0.73 -1.23 -0.36", "O -0.55 0.76 1.51", "O 1.40 -1.24 1.40", "O 1.89 1.15 2.79", "O -0.97 -1.70 2.78", "O 1.91 1.21 -0.17", "O 1.36 -1.15 4.30", "O -0.45 0.65 4.30", "O 1.46 -1.21 -1.89", "Ti 0.65 -0.45 -3.30", "Ti -2.05 2.26 -1.64", "O -2.73 1.18 -0.19", "O -2.65 1.11 -3.07", "O -0.90 2.88 -3.08", "O 1.79 1.14 -3.12"]}, {"method": "HSE06", "charge": 0, "stable_for_fermi_levels_eV": null, "net_spin_μB": 1, "structure": "One O lies between the sites, with 1 O at 1.29 Å and 1 Ti at 2.25 Å. One Nb lies on a 6-fold site of Ti, with 6 O at 1.81 to 2.14 Å. A 6-fold site of Ti is empty, 1.70 Å from the O and 2.75 Å from the Nb. A 3-fold site of O is empty, 1.10 Å from the O and 3.38 Å from the Nb. The two empty sites are 1.98 Å apart. Those two atoms are 3.74 Å apart. Its largest moments, in μB, are 0.56 on O and 0.39 on O.", "energy_eV": {"HSE06": 456.436}, "of_which_Kumagai_Oba_correction_eV": 0}, {"method": "HSE06", "charge": -1, "stable_for_fermi_levels_eV": null, "net_spin_μB": 0, "structure": "One O lies between the sites, with 1 O at 1.44 Å and 2 Ti at 1.94 to 2.14 Å. One Nb lies on a 6-fold site of Ti, with 6 O at 1.81 to 2.15 Å. A 6-fold site of Ti is empty, 2.83 Å from the O and 2.75 Å from the Nb. A 3-fold site of O is empty, 1.01 Å from the O and 4.41 Å from the Nb. The two empty sites are 1.95 Å apart. Those two atoms are 5.21 Å apart.", "energy_eV": {"HSE06": 457.685}, "of_which_Kumagai_Oba_correction_eV": 0.126}, {"method": "HSE06", "charge": -2, "stable_for_fermi_levels_eV": null, "net_spin_μB": 1, "structure": "One Nb lies on a 6-fold site of Ti, with 6 O at 1.81 to 2.14 Å. A 6-fold site of Ti is empty, 2.76 Å from the Nb. Its largest moments, in μB, are 0.87 on O.", "energy_eV": {"HSE06": 458.992}, "of_which_Kumagai_Oba_correction_eV": 0.192}, {"method": "HSE06", "charge": -3, "stable_for_fermi_levels_eV": [1.02, 3.38], "net_spin_μB": 0, "structure": "One Nb lies on a 6-fold site of Ti, with 6 O at 1.81 to 2.14 Å. A 6-fold site of Ti is empty, 2.76 Å from the Nb.", "energy_eV": {"HSE06": 459.25}, "of_which_Kumagai_Oba_correction_eV": 0.233, "nearest_atoms": ["Nb 0.00 0.00 -1.38", "O 1.00 -1.00 -0.24", "O -1.00 1.00 -0.25", "O 1.41 1.42 -1.59", "O -1.42 -1.42 -1.59", "O 1.48 1.48 1.36", "O -1.49 -1.48 1.36", "O 0.90 -0.90 -3.09", "O 0.97 -0.97 3.02", "O -0.97 0.97 3.02", "O -0.91 0.91 -3.09"], "next_state_found": {"method": "HSE06", "higher_by_eV": {"HSE06": 0.39}, "net_spin_μB": 0, "structure": "One Nb lies on a 6-fold site of Ti, with 6 O at 1.81 to 2.12 Å. A 6-fold site of Ti is empty, 3.40 Å from the Nb."}}], "search": {"charges_tried": [-5, -4, -3, -2, -1, 0, 1, 2], "r2SCAN_relaxations_in_the_small_cell": 469, "r2SCAN_relaxations_in_the_main_cell": 45, "HSE06_relaxations": 28}, "host_crystal": {"lattice": "relaxed in r²SCAN", "primitive_cell_Å": ["0.0000 0.0000 2.9535", "4.5969 0.0000 0.0000", "0.0000 4.5969 0.0000"], "atoms_Å": ["Ti 0.0000 0.0000 0.0000", "Ti 2.2985 2.2985 1.4767", "O 1.4004 1.4004 0.0000", "O 3.1965 3.1965 0.0000", "O 0.8980 3.6989 1.4767", "O 3.6989 0.8980 1.4767"], "static_permittivity_in_r2SCAN_xx_yy_zz": ["taken as 300, since a polar vibration is very soft", "taken as 300, since a polar vibration is very soft", "taken as 300, since a polar vibration is very soft"], "supercells": {"small": {"atoms": 78, "nearest_image_Å": 9.7}, "main": {"atoms": 144, "nearest_image_Å": 12.8, "matrix": [[3, 0, 2], [-3, 2, 0], [-3, 0, 2]], "k_point": [0.23, -0.23, 0.25]}, "large": {"atoms": 324, "nearest_image_Å": 16.4}}}, "notes_on_the_results": {"notes_with_values_in_HSE06_unless_they_name_another_method": ["This host has a very soft polar vibration, so its defects' energies depend more than most on the cell and the lattice.", "Nb_Ti–v_Ti(+1) has more of the host's atoms off their sites than at -3, so its further carriers may be held by the rearranged host as much as by the defect.", "Nb_Ti–v_Ti(0) has more of the host's atoms off their sites than at -3, so its further carriers may be held by the rearranged host as much as by the defect.", "Nb_Ti–v_Ti(+2) has a state in which atoms of the host have joined or left their sites to take the further holes, which isn't counted. It would lie under the less positive charges for a Fermi level below 0.43 eV.", "v_Ti(0) has more of the host's atoms off their sites than at -4, so its further carriers may be held by the rearranged host as much as by the defect.", "As the cell gives it, v_Ti would also take the charge -5 within 0.3 eV of the conduction band. That isn't counted, as those electrons may be the host's own, and so may those of any level as near to that band.", "v_Ti(+1) has a state in which atoms of the host have joined or left their sites to take the further holes, which isn't counted. It would lie under the less positive charges for a Fermi level below 1.05 eV.", "In HSE06 the host traps a hole by itself, 0.20 eV from the band's edge, so a further one that a defect holds no more than 0.05 eV deeper isn't counted.", "In HSE06 the host traps an electron by itself, 0.10 eV from the band's edge, so a further one that a defect holds no more than 0.05 eV deeper isn't counted."]}, "run_times": ["search of many r²SCAN relaxations, four at a time, in the small cell, 13 runs (77 to 78 atoms): 315 to 3,690 s each on 16 vCPUs (AMD EPYC).", "r²SCAN relaxation, in the main cell, 46 runs: 44 to 391 s each on 8 vCPUs (AMD EPYC, Intel Xeon).", "HSE06 band edges, in the primitive cell (6 atoms): 9 s on 32 vCPUs (AMD EPYC).", "r²SCAN band edges, in the primitive cell, 2 runs (6 atoms): 6 to 11 s each on 32 vCPUs (AMD EPYC).", "HSE06 relaxation, in the main cell, 29 runs: 6 to 36 s each on one H100.", "r²SCAN relaxation, in the large cell: 66 s on 32 vCPUs (AMD EPYC).", "r²SCAN relaxation, in the large cell, 2 runs: 7 to 16 s each on one H100."]}